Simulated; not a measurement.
{"material": "amorphous SiO₂/largely crystalline HfO₂ with an oxide layer of Ga, at 10.9×10¹⁴ cations/cm²", "family": "thinner and thicker dipole layers between amorphous silica and largely crystalline hafnia", "design": {"dopant": "Ga", "codopant": null, "share": 50, "cations": 12}, "added_cations_1e14_per_cm2": {"Ga": 10.88}, "method": "Learned potentials made this structure. NEP89 quenched the two films, and PET-MAD relaxed them, and then, with every mass set to 25 u, melted the middle of the stack at 5000 K, held it at 3200 K for 4.5 ps, cooled it to 1400 K in 9 ps and then to 100 K, and relaxed it. r²SCAN at 500 eV (PAW, Γ point, dipole correction) then relaxed it for up to 12 steps, towards 0.12 eV/Å. Atoms tagged 0 stayed where the potentials put them, and those tagged 2 moved as one body. The undoped stacks' and crystalline oxides' values were calculated beforehand in the DFT code, with the same PAW files. A threshold shift is the vacuum step of a blank, which is the same stack with a layer of HfO₂, less this stack's. The blank's layer has as many cations as this one. What HSE06 adds to the blank is taken from a blank with eight. No cell was tested for whether bonds still join the silica to the hafnia.", "check_against_measurements": "At this dose the method failed its check. With La, Al and Y, mean shifts from the blank were 0.37 V off, where predicting no shift gives 0.29, though the three came out in the measured order. From the stack with no layer, which wasn't the check's zero, they were 0.20 V off. The measured values were interpolated or scaled from other doses, and the other elements and quantities are unchecked at this one. No measured shift was compared for Ga.", "limits": "There is no silicon channel, gate metal or fixed charge, and the layer was put at the interface by hand. The potentials have no explicit long-range electrostatics. PET-MAD's energies favour large dipoles more than r²SCAN's do, so it probably exaggerates differences between layers. The slab's free faces can set its gap. The melt's height is fixed by an assumed volume for each oxide, which the added thickness mostly repeats.", "note": "This is one small glass. Its step scatters from glass to glass by 0.6 to 1.2 V, depending on the layer, so only the mean of many is a prediction. A state's shares are as the DFT code divides it among the atoms, and another division would give other shares.", "zero_of_the_shifts": "The blank only adds HfO₂ to HfO₂, which should shift nothing, yet its vacuum step lies 0.41 ± 0.05 V from that of the stack with no layer, for an unknown cause. So the zero of these shifts is unsure by about that much, and those from the blank were mostly more negative than the measured ones.", "threshold_shift_of_all_cells_V": {"mean": 0.132, "standard_error": 0.076, "cells": 128, "mean_from_the_stack_with_no_layer": 0.542}, "r2SCAN": {"vacuum_step_hafnia_less_silica_eV": -2.218, "slab_gap_eV": 3.686, "highest_filled_state_shares": {"O": 0.96, "Si": 0.03, "Hf": 0.0, "Ga": 0.01}, "lowest_empty_state_shares": {"O": 0.56, "Si": 0.03, "Hf": 0.11, "Ga": 0.31}, "threshold_shift_V": -0.06, "largest_force_left_eV_per_angstrom": 0.082, "dopants": {"Ga": {"effective_coordination_number": 4.04, "oxygen_bond_angstrom": 1.871, "share_of_its_oxygens_on_Si": 0.36, "share_of_its_oxygens_on_Hf": 0.48}}, "Si_O_Si_bridges": 42, "oxygens_on_one_Si": 12, "O_O_bonds": 0}, "structure_from_the_learned_potentials": {"cell_angstrom": [10.5, 10.5, 30.0], "elements": "O O O Si O O Si O O Si Si Si O O Si Si O Si O Si O Si Si Si O O Si O Si O O O Si Si O O Si O O Si O O Si O O O O O O O O O O Si O Si Si O O Si O O O O O O O O Si O O O O Hf Hf O O O O O O O O Hf Hf O O Hf O O O Hf O O O O Hf Hf O O O O Hf O Hf O O O Hf O Hf Hf O O O O O Hf Hf Hf O O O Hf Hf O O Hf O Hf O O O Hf O Hf O O O O Hf O Hf O Ga Ga O O O O O O O O Ga O Ga Ga O O Ga Ga Ga O O O O Ga Ga O O O Ga Ga", "tags": "011011110011110001000010000011011101011110111101000011001110011110001010212112212221211212111111112222111222212212111221122122111222221121122211111111111111111111111111111111", "positions_angstrom": [[9.99, 1.163, 5.555], [7.065, 1.118, 11.151], [6.964, 9.58, 16.504], [6.334, 0.602, 7.345], [10.302, 8.165, 9.472], [0.514, 6.33, 14.654], [1.575, 5.306, 14.05], [0.544, 9.5, 11.473], [8.33, 4.993, 8.048], [7.31, 4.896, 9.312], [0.129, 1.812, 9.476], [4.348, 8.481, 10.122], [8.369, 9.429, 10.703], [0.429, 2.93, 10.637], [10.016, 8.405, 7.936], [2.273, 7.023, 7.165], [2.165, 5.665, 6.267], [8.431, 6.146, 11.64], [5.89, 4.426, 8.631], [10.462, 2.546, 6.344], [2.137, 4.033, 8.336], [7.879, 7.685, 6.122], [4.253, 3.885, 11.865], [8.198, 4.75, 6.431], [9.816, 9.944, 7.435], [5.176, 10.099, 6.793], [4.969, 8.501, 7.015], [7.59, 0.715, 6.327], [7.112, 2.693, 11.533], [7.392, 6.169, 10.34], [8.616, 7.689, 7.559], [8.071, 2.919, 12.801], [0.382, 4.382, 11.366], [9.782, 8.677, 10.903], [2.608, 6.528, 8.69], [7.579, 3.56, 10.233], [9.007, 10.452, 6.11], [3.108, 3.187, 12.748], [3.692, 4.398, 10.402], [7.871, 0.31, 10.044], [2.549, 0.469, 12.067], [3.49, 7.952, 6.571], [4.058, 6.616, 12.569], [9.374, 7.451, 11.842], [9.209, 1.148, 9.774], [5.532, 2.942, 11.758], [8.546, 9.016, 5.358], [0.767, 4.409, 12.944], [6.987, 0.029, 8.71], [0.841, 7.789, 7.214], [8.214, 6.169, 5.588], [1.482, 3.083, 5.984], [3.979, 7.16, 11.037], [6.816, 0.371, 15.42], [6.249, 7.796, 6.277], [5.566, 3.624, 7.232], [2.527, 5.106, 9.512], [9.418, 4.957, 11.24], [1.324, 0.741, 9.649], [2.477, 4.132, 6.752], [10.492, 2.224, 7.927], [5.656, 1.318, 16.084], [7.714, 5.929, 13.044], [2.945, 9.309, 10.041], [4.864, 5.224, 12.59], [5.664, 2.043, 7.545], [4.088, 3.887, 6.604], [4.992, 8.235, 8.604], [1.858, 10.244, 10.815], [6.736, 4.058, 6.184], [1.329, 5.384, 10.544], [9.41, 3.754, 6.001], [3.526, 0.461, 22.628], [8.833, 0.345, 20.463], [2.114, 5.718, 23.113], [10.468, 4.254, 19.406], [2.334, 9.198, 20.991], [8.734, 2.219, 24.592], [8.736, 9.215, 24.594], [2.365, 5.718, 20.94], [0.999, 0.468, 22.828], [6.25, 3.97, 22.828], [0.677, 9.219, 24.64], [5.946, 5.608, 18.378], [10.03, 0.468, 24.22], [2.893, 2.425, 17.165], [1.0, 8.642, 17.149], [2.115, 9.218, 23.113], [0.191, 2.69, 17.234], [8.735, 5.72, 24.595], [9.036, 7.377, 15.783], [8.903, 3.806, 20.568], [7.564, 2.21, 21.024], [10.035, 9.232, 20.799], [5.181, 3.797, 18.919], [2.627, 4.612, 18.677], [3.704, 7.505, 20.547], [6.29, 2.167, 19.411], [8.778, 7.462, 22.635], [3.485, 9.216, 24.586], [8.778, 0.464, 22.637], [0.676, 2.219, 24.641], [0.933, 9.123, 19.354], [4.803, 9.158, 20.107], [9.344, 4.338, 17.41], [6.251, 0.47, 22.827], [3.525, 3.965, 22.63], [0.997, 3.968, 22.825], [4.778, 7.468, 24.215], [10.072, 2.063, 20.644], [7.366, 9.219, 23.12], [2.113, 2.219, 23.112], [7.564, 9.223, 21.081], [5.924, 2.218, 24.641], [4.848, 5.074, 16.7], [8.844, 4.242, 15.41], [0.035, 7.167, 19.641], [4.778, 0.467, 24.213], [10.03, 3.968, 24.219], [0.886, 1.972, 19.099], [4.069, 9.728, 17.036], [1.0, 7.467, 22.827], [6.251, 7.47, 22.83], [3.712, 4.019, 20.424], [4.778, 3.968, 24.214], [5.925, 5.718, 24.642], [7.354, 0.449, 19.033], [5.923, 9.564, 18.353], [7.72, 8.215, 18.718], [7.365, 2.219, 23.12], [3.483, 2.216, 24.583], [3.485, 5.719, 24.584], [0.678, 5.717, 24.639], [10.03, 7.467, 24.219], [2.34, 2.392, 20.668], [8.693, 7.618, 20.455], [3.527, 7.464, 22.628], [4.949, 5.953, 20.191], [7.974, 5.686, 20.84], [8.775, 3.966, 22.637], [7.365, 5.719, 23.122], [5.924, 9.22, 24.641], [3.671, 0.506, 20.431], [2.57, 7.622, 18.89], [8.237, 5.957, 14.747], [3.893, 0.99, 16.388], [7.986, 3.385, 18.775], [6.323, 10.277, 13.986], [5.435, 7.494, 17.72], [4.846, 2.233, 20.87], [10.232, 0.294, 18.878], [8.176, 1.22, 15.277], [2.121, 4.272, 15.31], [0.362, 2.122, 14.235], [4.902, 6.797, 15.785], [0.34, 5.708, 17.39], [1.189, 5.761, 19.18], [5.571, 9.228, 12.819], [2.654, 6.211, 13.253], [6.671, 6.795, 15.482], [3.208, 4.273, 16.926], [2.146, 1.728, 13.273], [0.312, 7.175, 16.237], [7.824, 5.731, 17.717], [5.422, 9.292, 11.053], [2.19, 0.35, 19.062], [2.609, 1.168, 15.008], [1.378, 2.431, 15.79], [7.619, 7.724, 16.89], [4.779, 7.735, 13.528], [3.138, 7.059, 15.937], [4.888, 0.834, 18.789], [8.988, 2.537, 14.304], [2.864, 8.369, 17.138]]}, "structure_after_r2SCAN": {"cell_angstrom": [10.5, 10.5, 30.0], "elements": "O O O Si O O Si O O Si Si Si O O Si Si O Si O Si O Si Si Si O O Si O Si O O O Si Si O O Si O O Si O O Si O O O O O O O O O O Si O Si Si O O Si O O O O O O O O Si O O O O Hf Hf O O O O O O O O Hf Hf O O Hf O O O Hf O O O O Hf Hf O O O O Hf O Hf O O O Hf O Hf Hf O O O O O Hf Hf Hf O O O Hf Hf O O Hf O Hf O O O Hf O Hf O O O O Hf O Hf O Ga Ga O O O O O O O O Ga O Ga Ga O O Ga Ga Ga O O O O Ga Ga O O O Ga Ga", "tags": "011011110011110001000010000011011101011110111101000011001110011110001010212112212221211212111111112222111222212212111221122122111222221121122211111111111111111111111111111111", "positions_angstrom": [[9.99, 1.163, 5.555], [6.961, 1.149, 11.13], [6.692, 9.851, 16.268], [6.334, 0.602, 7.345], [10.281, 8.227, 9.484], [0.31, 6.629, 14.353], [1.372, 5.558, 13.851], [0.515, 9.524, 11.513], [8.33, 4.993, 8.048], [7.31, 4.896, 9.312], [0.078, 1.824, 9.476], [4.315, 8.523, 10.07], [8.34, 9.485, 10.759], [0.343, 2.96, 10.626], [10.016, 8.405, 7.936], [2.273, 7.023, 7.165], [2.165, 5.665, 6.267], [8.332, 6.231, 11.535], [5.89, 4.426, 8.631], [10.462, 2.546, 6.344], [2.137, 4.033, 8.336], [7.879, 7.685, 6.122], [4.156, 3.954, 11.875], [8.198, 4.75, 6.431], [9.816, 9.944, 7.435], [5.176, 10.099, 6.793], [4.969, 8.501, 7.015], [7.59, 0.715, 6.327], [7.002, 2.729, 11.485], [7.313, 6.236, 10.238], [8.616, 7.689, 7.559], [7.968, 3.037, 12.71], [0.256, 4.443, 11.27], [9.753, 8.72, 10.915], [2.608, 6.528, 8.69], [7.533, 3.548, 10.194], [9.007, 10.452, 6.11], [2.968, 3.247, 12.679], [3.645, 4.492, 10.416], [7.823, 0.339, 10.058], [2.535, 0.468, 12.076], [3.49, 7.952, 6.571], [3.954, 6.696, 12.483], [9.337, 7.467, 11.812], [9.155, 1.179, 9.778], [5.44, 3.023, 11.752], [8.546, 9.016, 5.358], [0.612, 4.543, 12.842], [6.987, 0.029, 8.71], [0.841, 7.789, 7.214], [8.214, 6.169, 5.588], [1.482, 3.083, 5.984], [4.036, 7.177, 10.953], [6.583, 0.683, 15.256], [6.249, 7.796, 6.277], [5.566, 3.624, 7.232], [2.478, 5.122, 9.494], [9.291, 5.02, 11.123], [1.276, 0.762, 9.684], [2.477, 4.132, 6.752], [10.492, 2.224, 7.927], [5.476, 1.649, 15.979], [7.479, 6.066, 12.866], [2.878, 9.297, 10.029], [4.702, 5.285, 12.683], [5.664, 2.043, 7.545], [4.088, 3.887, 6.604], [4.992, 8.235, 8.604], [1.822, 10.25, 10.822], [6.736, 4.058, 6.184], [1.224, 5.411, 10.447], [9.41, 3.754, 6.001], [3.105, 0.849, 22.271], [8.453, 0.712, 20.113], [1.693, 6.106, 22.756], [10.129, 4.643, 19.138], [1.937, 9.571, 20.64], [8.314, 2.607, 24.235], [8.316, 9.603, 24.236], [1.961, 6.114, 20.61], [0.578, 0.856, 22.47], [5.829, 4.358, 22.471], [0.256, 9.607, 24.282], [5.7, 6.002, 18.145], [9.61, 0.856, 23.863], [2.683, 2.818, 16.972], [0.713, 9.004, 16.813], [1.694, 9.606, 22.756], [-0.06, 3.056, 16.972], [8.315, 6.108, 24.238], [8.815, 7.695, 15.47], [8.517, 4.173, 20.221], [7.151, 2.6, 20.668], [9.654, 9.606, 20.459], [4.872, 4.203, 18.623], [2.323, 5.008, 18.391], [3.347, 7.876, 20.214], [5.929, 2.525, 19.02], [8.357, 7.85, 22.278], [3.064, 9.604, 24.229], [8.358, 0.851, 22.279], [0.255, 2.607, 24.283], [0.56, 9.492, 19.004], [4.426, 9.549, 19.827], [9.079, 4.704, 17.132], [5.83, 0.858, 22.47], [3.104, 4.353, 22.272], [0.576, 4.356, 22.468], [4.357, 7.856, 23.857], [9.67, 2.433, 20.328], [6.945, 9.607, 22.763], [1.692, 2.607, 22.755], [7.171, 9.592, 20.725], [5.503, 2.606, 24.284], [4.639, 5.433, 16.435], [8.623, 4.515, 15.18], [-0.338, 7.543, 19.306], [4.357, 0.855, 23.856], [9.61, 4.355, 23.862], [0.523, 2.336, 18.819], [3.821, 10.002, 16.768], [0.579, 7.855, 22.469], [5.83, 7.858, 22.472], [3.379, 4.407, 20.094], [4.357, 4.356, 23.856], [5.504, 6.106, 24.284], [6.981, 0.8, 18.702], [5.577, 9.86, 18.079], [7.398, 8.557, 18.407], [6.944, 2.607, 22.762], [3.062, 2.604, 24.226], [3.064, 6.107, 24.227], [0.257, 6.105, 24.282], [9.609, 7.855, 23.862], [1.955, 2.75, 20.364], [8.338, 7.983, 20.128], [3.106, 7.852, 22.271], [4.572, 6.3, 19.94], [7.537, 6.056, 20.464], [8.354, 4.354, 22.279], [6.944, 6.107, 22.764], [5.504, 9.608, 24.284], [3.29, 0.883, 20.088], [2.2, 7.966, 18.578], [7.964, 6.23, 14.556], [3.7, 1.337, 16.327], [7.66, 3.72, 18.422], [6.01, 10.607, 13.842], [5.061, 7.819, 17.535], [4.47, 2.59, 20.497], [9.862, 0.666, 18.552], [7.988, 1.445, 15.15], [1.904, 4.578, 15.124], [0.201, 2.282, 14.099], [4.64, 7.117, 15.484], [0.076, 6.075, 17.09], [0.864, 6.154, 18.873], [5.356, 9.427, 12.752], [2.472, 6.397, 13.018], [6.438, 7.129, 15.278], [2.996, 4.656, 16.687], [2.022, 1.79, 13.183], [0.094, 7.511, 15.897], [7.589, 6.107, 17.45], [5.337, 9.396, 10.995], [1.83, 0.718, 18.703], [2.425, 1.376, 14.942], [1.218, 2.736, 15.603], [7.427, 8.088, 16.589], [4.601, 7.874, 13.457], [2.862, 7.345, 15.69], [4.501, 1.19, 18.426], [8.868, 2.732, 14.204], [2.573, 8.69, 16.837]]}, "run_times": ["melt and quench of 2 cells with the learned potential PET-MAD, 64 runs (174 atoms): 2,351 to 6,699 s each on 4 vCPUs (AMD EPYC, Intel Xeon).", "r²SCAN relaxation, 128 runs (174 atoms): 99 to 1,350 s each on 16 vCPUs (AMD EPYC, Intel Xeon).", "HSE06 single point, 4 runs (174 atoms): 418 to 975 s each on 16 vCPUs (AMD EPYC, Intel Xeon)."]}